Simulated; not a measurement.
{"formula": "MgMnTi2O6", "space_group": "R3", "property": "magnetic ground state among collinear orders", "method": {"name": "r²SCAN+U (U = 1.7 eV on Mn and 1.4 eV on Ti)", "program": "dft", "known_error": "On oxides and halides with a U in our tests, it told rightly whether a magnet has a net moment or is an antiferromagnet in 158 of 184, missed measured ordered moments by 0.3 μB on average, and gave an order to 10 of 11 that really have none. Its competing phases and elements may have used one too. Put on one zero, their energies agreed within 0.13 meV per atom in nine of ten, but about one magnetic run in fifty ended in another state."}, "notes": ["The moments are spins alone, and a site's is that within a sphere whose radius is about 0.4 of its atom's shortest bond.", "In our tests on oxides of divalent Mn or Ni, the gap in r²SCAN with a U was mostly too narrow, by up to 1.8 eV."], "caution": "Some of these results are doubtful; see the notes after them.", "structure": {"cell": {"a": 5.108, "c": 14.042}, "sites": [["Mg", "3a", 0, 0, 0], ["Mn", "3a", 0, 0, 0.2847], ["Ti", "3a", 0, 0, 0.4978], ["Ti", "3a", 0, 0, 0.7901], ["O", "9b", 0.0157, 0.6499, 0.067], ["O", "9b", 0.0511, 0.3511, 0.5579]], "relaxed_in": "r²SCAN+U (U = 1.7 eV on Mn and 1.4 eV on Ti)", "starting_structure": "a calculated one from the Materials Project"}, "values": {"magnetic_order": "antiferromagnetic", "kind_of_order_is_decided_in_this_method": true, "net_moment_μB_per_formula_unit": 0.0, "site_moments_μB": {"Mn": [4.14, -4.14]}, "list_of_orders": [{"order": "spins opposed in none of the Mn–Mn pairs at 5.11 Å and all at 5.53 Å", "energy_meV_per_magnetic_atom": -2.5}, {"order": "the ground state's order (spins opposed in 2/3 of the Mn–Mn pairs at 5.11 Å and 2/3 at 5.53 Å)", "energy_meV_per_magnetic_atom": -2.5}, {"order": "spins opposed in 2/3 of the Mn–Mn pairs at 5.11 Å and 1/3 at 5.53 Å", "energy_meV_per_magnetic_atom": -2.1}, {"order": "parallel spins", "energy_meV_per_magnetic_atom": 0}]}, "ground_state": {"method": "r²SCAN+U", "program": "dft", "energy_above_hull_meV_per_atom": 3}, "notes_on_the_results": {"notes": ["By their coarse meshes of k-points, the list's energies can be several meV off.", "Spins are opposed in 2/3 of the Mn–Mn pairs at 5.11 Å and in 2/3 at 5.53 Å. The spins form alternating (012) layers, 3.7 Å apart.", "This is the lowest state found from four collinear starts. The list's distances and energies, per Mn, are from rougher runs with fewer k-points, on the structure relaxed from parallel spins. With the full k-points, and relaxed only where that promised a gain, this state lies 2.5 meV per Mn below parallel spins. Relaxing this order promised next to no gain, so its structure is the one to which the parallel start relaxed."]}}